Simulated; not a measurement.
{"formula": "BaYbSi4N7", "space_group": "P6_3mc", "property": "lattice thermal conductivity", "of": {"temperature_K": 300}, "method": {"name": "the phonons' Boltzmann equation with three-phonon, four-phonon and isotope scattering but none by spins, and wave-like tunnelling between branches, on forces from r²SCAN", "program": "The DFT code, phono3py 4.13 and FourPhonon 1.3, with our own scripts for the force constants", "known_error": "In our test of r²SCAN near 300 K on 44 crystals that are bonded in three dimensions, it lay typically 13% above single crystals' measured values and 50% above polycrystals', and one in ten was off by a factor of 2. None of those was a metal or a magnet, or held hydrogen."}, "notes": ["The conductivity is a mean over directions, for the perfect lattice as it is at 0 K, whether or not that survives to this temperature.", "The force constants were fitted to the forces in 54 randomly displaced supercells, with Born charges found by perturbation theory with PBEsol+U, on the crystal as relaxed in that, with a U of 5.4 eV on Yb.", "The forces are those of the ferromagnetic state that was calculated, at 0 K. Heat that the spins carry is left out, and so is their scattering of phonons. That scattering would lower the lattice's part, above all where the spins are disordered. In our test at 300 K, MnF₂, MnO and MnTe, and NiO and Fe₂O₃ with a U, came out at 0.7 to 1.4 times their measured conductivities, but Cr₂O₃ at 3.4 times.", "The strongest bonds set the cubic forces' share, which says little of a loosely held atom.", "The carriers' medians are weighted by the heat that each mode carries, and that of the free path needn't be the product of the other two. These medians follow whichever modes still carry the heat, so more scattering can raise them.", "Branches are counted from the lowest at each wavevector.", "The phonons' mesh has 245 wavevectors, and a listed mode's share of the heat is that of all its equivalent wavevectors together. The modes nearest Γ also stand for the longer waves that the mesh misses, so their shares, and those of the lowest frequencies, depend on the mesh.", "Tunnelling between branches is in the conductivity, and is left out of the shares of the heat and of the medians.", "The crystal is taken as perfectly ordered, and any mixing of its elements on one kind of site, as in a solid solution, would usually lower the conductivity, and greatly if their masses differ widely.", "An element's sites are numbered in the order in which the structure lists them.", "The heat capacity and the diffusivity too are the vibrations' alone.", "Wavevectors q are in the reciprocal axes of the conventional cell.", "The values leave out spin–orbit coupling.", "The remaining notes are on the crystal's structure and ground state.", "r²SCAN binds trivalent Yb too weakly, by about 0.6 eV for each Yb atom beyond its usual error, and divalent YbCl₂ by 0.4, in our tests against measurement. It also puts Yb's filled 4f levels too high, which narrows the gap of a compound of divalent Yb or closes it.", "Beside the open 4f shell of trivalent Ce, Eu or Yb, the gap in r²SCAN usually opens at the 4f levels, and was 4 to 8 times too narrow in our tests on five oxides.", "r²SCAN can choose the wrong magnetic order, or give one to a crystal that really has none."], "caution": "Some of these results are doubtful; see the notes after them.", "values": {"conductivity_W_per_m_K": 12, "conductivity_by_axis_W_per_m_K": {"a": 11, "b": 11, "c": 14}, "isotopically_pure_conductivity_W_per_m_K": 12, "conductivity_in_100_nm_grains_W_per_m_K": 5.4, "conductivity_by_axis_within_one_100_nm_grain_W_per_m_K": {"a": 5.3, "b": 5.3, "c": 5.7}, "frequency_below_which_heat_is_carried_in_100_nm_grains_cm-1": {"50%": 86, "90%": 362}, "percent_of_heat_by_the_lowest_three_branches_in_100_nm_grains": 57, "lattice_thermal_diffusivity_mm2_per_s": 5.5, "isochoric_heat_capacity_MJ_per_m3_K": 2.21, "heat_carriers": {"median_free_path_nm": 160, "median_speed_km_per_s": 3.9, "median_lifetime_ps": 31, "percent_of_heat_capacity_that_carries_half_the_heat": 0.43}, "frequency_below_which_heat_is_carried_cm-1": {"50%": 67, "90%": 211}, "percent_of_heat_by_frequency_cm-1": {"0 to 50": 23, "50 to 100": 58, "100 to 150": 5, "150 to 200": 3, "200 to 250": 4, "250 to 300": 1, "300 to 350": 1, "over 350": 5}, "percent_of_heat_by_branch": {"1": 23, "2": 30, "3": 25, "4": 1, "5": 3, "6": 0, "7 to 78": 16}, "modes_that_carry_the_most_heat": [{"branch": 2, "at": "q = (1/7, 0, 1/5)", "equivalent_wavevectors": 12, "frequency_cm-1": 51, "speed_km_per_s": 4.1, "lifetime_ps": 67, "percent_of_heat": 9.6}, {"branch": 3, "at": "q = (1/7, 0, 0)", "equivalent_wavevectors": 6, "frequency_cm-1": 67, "speed_km_per_s": 6.7, "lifetime_ps": 36, "percent_of_heat": 8.7}, {"branch": 3, "at": "q = (1/7, 0, 1/5)", "equivalent_wavevectors": 12, "frequency_cm-1": 82, "speed_km_per_s": 6.0, "lifetime_ps": 26, "percent_of_heat": 8.2}, {"branch": 3, "at": "q = (0, 0, 1/5)", "equivalent_wavevectors": 2, "frequency_cm-1": 54, "speed_km_per_s": 7.5, "lifetime_ps": 94, "percent_of_heat": 7.2}, {"branch": 2, "at": "q = (1/7, 0, 0)", "equivalent_wavevectors": 6, "frequency_cm-1": 40, "speed_km_per_s": 4.2, "lifetime_ps": 68, "percent_of_heat": 6.5}, {"branch": 1, "at": "q = (1/7, 0, 1/5)", "equivalent_wavevectors": 12, "frequency_cm-1": 48, "speed_km_per_s": 3.9, "lifetime_ps": 49, "percent_of_heat": 6.3}, {"branch": 1, "at": "q = (1/7, 0, 0)", "equivalent_wavevectors": 6, "frequency_cm-1": 39, "speed_km_per_s": 4.0, "lifetime_ps": 68, "percent_of_heat": 5.8}, {"branch": 1, "at": "q = (0, 0, 1/5)", "equivalent_wavevectors": 2, "frequency_cm-1": 30, "speed_km_per_s": 4.3, "lifetime_ps": 90, "percent_of_heat": 2.3}], "heat_capacity_weighted_anharmonic_linewidth_percent_of_frequency": 0.68, "cubic_forces_at_classical_thermal_displacements_percent_of_harmonic": 12, "four_phonon_percent_of_heat_carrying_phonons_scattering": 2, "tunnelling_percent_of_conductivity": 2}, "structure": {"cell": {"a": 6.024, "c": 9.819}, "sites": [["Ba", "2b", "1/3", "2/3", 0], ["Yb", "2b", "1/3", "2/3", 0.3736], ["Si", "2a", 0, 0, 0.4508], ["Si", "6c", 0.1741, 0.8259, 0.6837], ["N", "2a", 0, 0, 0.2596], ["N", "6c", 0.1536, 0.8464, 0.5104], ["N", "6c", 0.4885, 0.5115, 0.7372]], "relaxed_in": "r²SCAN", "starting_structure": "a calculated one from the Materials Project"}, "ground_state": {"method": "r²SCAN", "program": "dft", "energy_above_hull_meV_per_atom": 0, "magnetic_order": "ferromagnetic", "kind_of_order_is_decided_in_this_method": false}, "notes_on_the_results": {"notes": ["The conductivity would be 2% higher without four-phonon scattering, and unchanged in the relaxation-time approximation.", "Our own correction for the longest sound waves, which phono3py's mesh samples poorly, gives 21% of the conductivity.", "The grains' walls are taken to scatter every phonon. The conductivity in grains includes 0.26 W/(m K) of tunnelling, which was calculated again with the walls' scattering added to the modes' widths. The values by axis within one grain include tunnelling.", "By the fitted force constants, the lowest optical mode at Γ is 99 cm⁻¹, moving the atoms mostly perpendicular to c, with 57% of its kinetic energy on Ba and 40% on Yb; and the lowest mode of the waves that double the cell, at A, is 69 cm⁻¹, moving the atoms mostly perpendicular to c, with 39% of its kinetic energy on Yb, 36% on Ba, 14% on Si (10% on Si2) and 11% on N. A mode can be low because its atoms are heavy, so these shares needn't show which atom is held most loosely.", "The fitted force constants give no imaginary phonon.", "Its stability wasn't tested further by a spectrum from frozen waves."]}, "run_times": {"this_property": ["Drawing of randomly displaced supercells: 2 s on 4 vCPUs (AMD EPYC).", "r²SCAN single point, 57 runs (spin-polarised): from 82 s (78 atoms, 24 k-points) to 8.7 min (130 atoms, 48 k-points) on 16 vCPUs (AMD EPYC), summing to 3.2 h.", "r²SCAN single point (130 atoms, 48 k-points, spin-polarised): 7.1 min on 32 vCPUs (AMD EPYC).", "PBEsol+U single point, 2 runs (26 atoms, 32 k-points, spin-polarised): 44 s to 1.8 min each on 4 vCPUs (AMD EPYC).", "PBEsol+U single point (26 atoms, 128 k-points, spin-polarised): 42 s on 16 vCPUs (AMD EPYC).", "PBEsol+U search for the lowest filling of the orbitals (26 atoms, 12 k-points, spin-polarised, light settings): 4.0 min on 4 vCPUs (AMD EPYC).", "PBEsol+U relaxation, 2 runs (26 atoms, spin-polarised): 88 s (144 k-points, 2 steps) and 3.2 min (75 k-points, 10 steps) on 16 vCPUs (AMD EPYC).", "PBEsol+U single point with band energies, 2 runs (26 atoms, 144 k-points, spin-polarised): 44 s (bands at 9 k-points) and 59 s (bands at 94 k-points) on 16 vCPUs (AMD EPYC).", "PBEsol+U DFPT permittivity and Born charges with their ground state (26 atoms, 96 k-points, 384-point k-mesh for the field's response in a reduced basis, spin-polarised): 9.7 min on 16 vCPUs (AMD EPYC).", "phono3py and FourPhonon, phonon Boltzmann transport with three-phonon scattering and randomly sampled four-phonon processes, after a fit of force constants to given forces (26 atoms, 245 three-phonon q-points): 6.4 min on 16 vCPUs (AMD EPYC).", "Together these used 62 vCPU-hours."]}}